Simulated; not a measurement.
{"formula": "GeF2", "space_group": "C2/c", "property": "Bader charges", "method": {"name": "r²SCAN+rVV10, with Bader's analysis of the density", "program": "our DFT code", "known_error": "In our tests on over 100 crystals, our DFT code's and VASP's mean charges of an element differed by 0.01 e in the median, and by about 0.3 e at most, in perchlorates, where our DFT code's match a calculation with all the electrons."}, "notes": ["A Bader charge is not an oxidation state: in a salt it's usually smaller, and in an alloy it also counts how the atoms share the space.", "Our own script averages the atoms' charges, and gives any maximum of the density on a bond between two like atoms of a non-metal or metalloid to those atoms.", "The remaining notes are on the crystal's structure and ground state.", "The gap of a halide in r²SCAN+rVV10 is typically 25 to 35% too narrow, by our tests."], "caution": "The crystal's structure or ground state is in some doubt; see the notes after the results.", "values": {"mean_charges_e": {"Ge": 1.52, "F": -0.76}, "mean_basin_volumes_Å3": {"Ge": 18.0, "F": 14.0}}, "structure": {"cell": {"a": 7.547, "b": 4.712, "c": 5.203, "beta": 96.57}, "sites": [["Ge", "4e", 0, 0.2125, 0.25], ["F", "8f", 0.1427, 0.0707, 0.624]], "relaxed_in": "r²SCAN+rVV10", "starting_structure": "a calculated one from the Alexandria database"}, "ground_state": {"method": "r²SCAN+rVV10", "program": "our DFT code", "energy_above_hull_meV_per_atom": 39, "magnetic_order": "none"}, "notes_on_the_results": {"notes": ["The remaining notes are on the crystal's structure and ground state.", "Another structure of this formula, a measured one (COD 1528938) in space group P2_12_12_1, lies 18 meV per atom below the crystal."]}, "run_times": {"this_property": ["Our DFT code, r²SCAN+rVV10 single point with Bader charges (6 atoms, 384 k-points): 15 s on 4 vCPUs (AMD EPYC)."]}}